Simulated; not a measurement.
{"formula": "Mg6CdZnO8", "space_group": "P4/mmm", "property": "elastic stiffness", "method": {"name": "r²SCAN, from the stresses under strains of about 1% with the atoms relaxed, at 0 K", "program": "dft", "known_error": "In our tests of r²SCAN on semiconductors and insulators without moments, the bulk modulus was typically 6% from the measured one (167 crystals), and the shear modulus 4%, mostly too high (57)."}, "notes": ["The constants are the independent ones, in Voigt's notation, with x along a and y in the plane of a and b.", "The first three moduli are a polycrystal's, as Hill's means of Reuss's and Voigt's bounds, and they give the sound speeds and the Debye temperature. The hydrostatic bulk modulus is a single crystal's, in the limit of zero pressure. The minimum conductivity is Cahill's estimate of what vibrations alone would carry in the same solid fully disordered, at high temperature, and isn't the crystal's.", "An elastically stable crystal can still have unstable vibrations.", "The remaining notes are on the crystal's structure and ground state.", "The gap of an oxide of Zn, Cd, In or tetravalent Sn in r²SCAN is often half the real one."], "values": {"bulk_modulus_GPa": 165, "shear_modulus_GPa": 105, "young_modulus_GPa": 261, "poisson_ratio": 0.24, "elastically_stable": true, "elastic_constants_GPa": {"C11": 276, "C12": 107, "C13": 108, "C33": 287, "C44": 122, "C66": 119}, "density_g_per_cm3": 4.69, "hydrostatic_bulk_modulus_GPa": 165, "bulk_modulus_bounds_GPa": [165, 165], "shear_modulus_bounds_GPa": [104, 107], "universal_anisotropy_index": 0.14, "bulk_over_shear_modulus": 1.57, "young_moduli_along_x_y_z_GPa": [216, 216, 225], "linear_compressibilities_along_x_y_z_per_TPa": [2.06, 2.06, 1.93], "longitudinal_sound_speed_km_per_s": 8.07, "transverse_sound_speed_km_per_s": 4.74, "mean_sound_speed_km_per_s": 5.26, "debye_temperature_K": 726, "minimum_lattice_thermal_conductivity_W_per_m_K": 2.1}, "structure": {"cell": {"a": 4.32, "c": 8.57}, "sites": [["Mg", "1a", 0, 0, 0], ["Mg", "1b", 0, 0, 0.5], ["Mg", "4i", 0, 0.5, 0.2565], ["Cd", "1c", 0.5, 0.5, 0], ["Zn", "1d", 0.5, 0.5, 0.5], ["O", "2e", 0, 0.5, 0.5], ["O", "2f", 0, 0.5, 0], ["O", "2g", 0, 0, 0.25], ["O", "2h", 0.5, 0.5, 0.2651]], "relaxed_in": "r²SCAN", "starting_structure": "a calculated one from the Materials Project"}, "ground_state": {"method": "r²SCAN", "program": "dft", "energy_above_hull_meV_per_atom": 79, "magnetic_order": "none"}, "run_times": {"this_property": ["r²SCAN relaxation in a fixed cell for the elastic constants, 4 runs (16 atoms, 128 k-points): from 12 s to 13 s (both of those: 4 steps) on 16 vCPUs (AMD EPYC), summing to 49 s."]}}